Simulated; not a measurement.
{"title": "On amorphous Al₂O₃ with 7.2 F per nm², GaCl₃ hands one Cl to one Al atom, and leaves with one of the surface's halogen atoms", "sort": "barrier of a ligand exchange", "process": "A model of a step in thermal atomic layer etching. Materials and reagents are varied systematically, so this pair needn't be a known or workable etch.", "equation": "F* + GaCl₃ → Cl* + GaFCl₂", "notation": "A star marks what is bound to the surface. Each gas is the one written molecule, though some would condense or form dimers, as those of Al and Ga do strongly.", "surface": "amorphous Al₂O₃ with 7.2 F per nm². The reacting atom is one of the top Al atoms, chosen for its bonds to F. It starts with 2 O and 2 F as neighbours, of which 1 F is terminal. Only paths that hand the ligand to that atom were searched.", "series": [{"series": "On fluorides and fluorinated surfaces, GaCl₃ hands one Cl to a metal atom, and leaves with one of the surface's halogen atoms", "what_changes": "the surface", "here": "amorphous Al₂O₃ with 7.2 F per nm²"}, {"series": "On surfaces of Al₂O₃ that end in a halide, GaCl₃ hands one Cl to a metal atom, and leaves with one of the surface's halogen atoms", "what_changes": "the face or the site", "here": "amorphous Al₂O₃ with 7.2 F per nm²"}, {"series": "On amorphous Al₂O₃ with 7.2 F per nm², a reagent hands one Cl to one Al atom, and leaves with one of the surface's halogen atoms", "what_changes": "the reagent", "here": "GaCl₃"}, {"series": "On amorphous Al₂O₃ with 7.2 F per nm², MCl₃ hands one Cl to one Al atom, and leaves with one of the surface's halogen atoms", "what_changes": "the central atom M", "here": "Ga"}, {"series": "On amorphous Al₂O₃ with 7.2 F per nm², GaL₃ hands one L to one Al atom, and leaves with one of the surface's halogen atoms", "what_changes": "the ligand L", "here": "Cl"}], "method": {"slab": "The slab was cut from a glass that the learned potential PET-MAD-S 1.6 quenched from the melt, and that r²SCAN+rVV10 relaxed to zero stress. Its lower part is held, and carries three split water molecules. That potential placed the water, and annealed the slab, and r²SCAN+rVV10 then chose among several forms. The top's F atoms took the places of the hydroxyls from four split water molecules. A search with that potential then led to a lower form of its top, which DFT confirmed and relaxed. For this record DFT relaxed all but the 52 held atoms of the slab's 103 (Al₃₆H₆O₅₃F₈), in a periodic cell of 10.36 by 10.70 Å at 90° (1.11 nm²) that is 27.5 Å high.", "dft": "Plane-wave PAW DFT, with a cutoff of 570 eV (around which the plane waves fade out), the Γ point alone, Gaussian smearing of 0.02 eV and a dipole correction. Each gas is one molecule in a box, at the same cutoff. Structures were converged on r²SCAN+rVV10's own forces, to 0.03 eV/Å unless a doubt says otherwise, by our optimiser, in which a learned potential only chooses the next point. Each energy is then a single point with a search for lower electronic states, magnetic ones included. The values in HSE06-D3(BJ), rev-vdW-DF2, RPBE and ωB97M-V are such single points on r²SCAN+rVV10's structures, and not those methods' own minima or saddles. RPBE has no dispersion term, so can put a state that dispersion binds, as it does a large adsorbed molecule, far too high.", "search": "Paths were searched with the potential PET-MAD (PET-MAD-S 1.6, learned from r²SCAN without spin), with D3(BJ) added. From 39 choices of reacting atoms it relaxed 224 poses with the bonds half made, tried to climb from 36 of them to saddles, and drove the bonds from 20 other starts, and found 19 paths, repeats included. The choices were of these sorts: Ga goes to a terminal F of the same Al atom; Ga goes to a terminal F that isn't bonded to that Al atom; Ga goes to a bridging F of the same Al atom; Ga goes to a bridging F that isn't bonded to that Al atom. 5 of the lowest paths were then tried in DFT. The record gives one that runs downhill from the gas if there is one, and otherwise the lowest, preferring those without side reactions. Each saddle has a negative curvature in DFT, and was followed down on both sides. A lower path, or another reaction altogether, may exist. Any barrier between the gas and the path's start wasn't searched for in DFT. Where a path's products lie above its saddle, it was ranked mostly by their energy in the potential. The potential also searched for deeper bound states, from about 30 starts in which the ligand had already passed. By the potential, none was deep enough for its rise to the products to exceed the path's largest.", "zero_point_terms": "They are harmonic, from the vibrations of 9 atoms at and around the reacting bonds, with all the others held.", "warnings": "The optimiser's points go through the program's interface for dynamics, which can warn of a trajectory's energy whenever the search jumps to an unrelated structure. A real change of electronic state at a given structure shows against its single point, and is then listed as a doubt."}, "known_errors": ["This sort missed our check against the temperatures at which chlorosilanes begin to exchange Cl for F on fluoride powders, which tests only an order. Over 14 cases, the path's highest point over the free reagent in r²SCAN+rVV10 put 16 of 22 like pairs (73%) in the measured order, where the mark was 75% and chance gives 50%. No other reagent or sort of surface was tested. Si(CH₃)₄, which doesn't react, lay above SiCl₄ on 5 of the 5 fluorides that have both values, where the mark was 5 of 6. No single step's measured barrier was found.", "A search with twice the effort and another seed led DFT to a highest saddle or a product over 0.1 eV lower in 8 of 28 repeated cases (by up to 1.19 eV), and to another sort of outcome in 3. On bare oxides alone, it found a lower one in 4 of 7. A finer k-mesh changed 14 cases' energies by 0.003 eV on average (0.4% of their mean size), and by at most 0.01.", "Molecules and crystals passed our check of the changes between like cases, against measured or tabulated enthalpies, which include the vibrations that these energies lack. r²SCAN+rVV10's mean errors, with their shares of the enthalpies' mean size, were 0.17 eV (5%) for 19 sublimations of halides, 0.10 eV (9%) for 13 gaseous dimers and adducts, 0.31 eV (33%) for 9 gas reactions that each exchange two to four F for Cl (half of it from InF₃ alone) and 0.33 eV (35%) for 4 reactions that form gaseous acetylacetonates. In the first two groups its values mostly lie above the enthalpies. On r²SCAN+rVV10's structures the four shares were 4, 8, 50 and 52% in HSE06-D3(BJ); 11, 10, 39 and 46% in rev-vdW-DF2; 43, 42, 41 and 53% in RPBE; 4, 5, 35 and 24% in ωB97M-V.", "Energies are electronic ones, extrapolated to no smearing, with no zero-point, thermal or entropy terms and no spin–orbit coupling. They hold for this slab and coverage, and the slab's size wasn't varied for this case."], "doubts": ["This is one patch of 1.1 nm² of one glass, whose sites differ from each other and from other patches'.", "Some of these results are doubtful; see the notes after them."], "reacting_bonds": {"site_and_mechanism": "Ga goes to a terminal F of the same Al atom", "bonds_to_form": ["Cl105–Al84", "Ga104–F101"], "bonds_to_break": ["Ga104–Cl105"], "bonds_free_to_break_or_stay": ["F101–Al84"]}, "outcome": "One saddle was found on the path. The step's largest rise is from the adsorbed complex to the products apart.", "values": [{"quantity": "barrier", "definition": "The energy of the saddle less that of the adsorbed complex. The path itself starts 0.44 eV above the latter, and no barrier between those two was calculated.", "eV": {"r²SCAN+rVV10": 1.06, "HSE06-D3(BJ)": 1.1, "rev-vdW-DF2": 0.99, "RPBE": 1.0, "ωB97M-V": 1.04}, "agreement": "The slab's 4 methods with dispersion span 0.11 eV, or 10% of r²SCAN+rVV10's value.", "zero_point_term_to_add_eV": {"r²SCAN+rVV10": 0.0}}, {"quantity": "saddle's energy from the gas", "definition": "The energy of the saddle less that of the reactants apart. It's negative where the saddle lies below the gas's level.", "eV": {"r²SCAN+rVV10": -0.5, "HSE06-D3(BJ)": -0.49, "rev-vdW-DF2": -0.22, "RPBE": 0.59, "ωB97M-V": -0.48}, "agreement": "The slab's 4 methods with dispersion agree on the sign, and span 0.28 eV, or 56% of r²SCAN+rVV10's value. RPBE, without dispersion, has the opposite sign to r²SCAN+rVV10.", "zero_point_term_to_add_eV": {"r²SCAN+rVV10": 0.02}}, {"quantity": "reverse barrier", "definition": "The energy of the saddle less that of the path's end.", "eV": {"r²SCAN+rVV10": 0.01, "HSE06-D3(BJ)": 0.03, "rev-vdW-DF2": 0.0, "RPBE": 0.03, "ωB97M-V": 0.01}, "agreement": "The slab's 4 methods with dispersion span 0.03 eV.", "zero_point_term_to_add_eV": {"r²SCAN+rVV10": 0.0}}, {"quantity": "largest rise", "definition": "Each method's own largest rise from one state to a later one, between the reactants and the products, among the states that it calculated. In r²SCAN+rVV10 it's from the adsorbed complex to the products apart.", "eV": {"r²SCAN+rVV10": 2.14, "HSE06-D3(BJ)": 2.14, "rev-vdW-DF2": 1.8, "RPBE": 1.02, "ωB97M-V": 2.09}, "agreement": "The slab's 4 methods with dispersion span 0.34 eV, or 16% of r²SCAN+rVV10's value.", "zero_point_term_to_add_eV": {"r²SCAN+rVV10": -0.04}}, {"quantity": "adsorption energy", "definition": "The energy of the adsorbed complex less that of the reactants apart. It's negative where the gas binds. That state is a chemically bound adduct, with Ga104–F101 formed. Only places near the reacting sites were searched.", "eV": {"r²SCAN+rVV10": -1.55, "HSE06-D3(BJ)": -1.59, "rev-vdW-DF2": -1.22, "RPBE": -0.4, "ωB97M-V": -1.52}, "agreement": "The slab's 4 methods with dispersion agree on the sign, and span 0.37 eV, or 24% of r²SCAN+rVV10's value. RPBE, without dispersion, has the same sign as r²SCAN+rVV10.", "zero_point_term_to_add_eV": {"r²SCAN+rVV10": 0.03}}, {"quantity": "reaction energy", "definition": "The energy of the products apart less that of the reactants apart. It's negative where the step releases energy. The surface after was relaxed from this path's end, and may not be in its lowest form.", "eV": {"r²SCAN+rVV10": 0.58, "HSE06-D3(BJ)": 0.55, "rev-vdW-DF2": 0.58, "RPBE": 0.62, "ωB97M-V": 0.57}, "agreement": "The slab's 4 methods with dispersion agree on the sign, and span 0.03 eV, or 5% of r²SCAN+rVV10's value. RPBE, without dispersion, has the same sign as r²SCAN+rVV10.", "zero_point_term_to_add_eV": {"r²SCAN+rVV10": -0.01}}, {"quantity": "reaction energy before anything leaves", "definition": "The energy of the path's end less that of the reactants apart.", "eV": {"r²SCAN+rVV10": -0.5, "HSE06-D3(BJ)": -0.52, "rev-vdW-DF2": -0.22, "RPBE": 0.57, "ωB97M-V": -0.49}, "agreement": "The slab's 4 methods with dispersion agree on the sign, and span 0.30 eV, or 60% of r²SCAN+rVV10's value. RPBE, without dispersion, has the opposite sign to r²SCAN+rVV10.", "zero_point_term_to_add_eV": {"r²SCAN+rVV10": 0.03}}, {"quantity": "desorption energy of what leaves", "definition": "The energy of the products apart less that of the path's end. It includes the surface's relaxation afterwards, and no barrier to it was searched for.", "eV": {"r²SCAN+rVV10": 1.09, "HSE06-D3(BJ)": 1.07, "rev-vdW-DF2": 0.81, "RPBE": 0.05, "ωB97M-V": 1.06}, "agreement": "The slab's 4 methods with dispersion agree on the sign, and span 0.28 eV, or 26% of r²SCAN+rVV10's value. RPBE, without dispersion, has the same sign as r²SCAN+rVV10.", "zero_point_term_to_add_eV": {"r²SCAN+rVV10": -0.04}}], "rate_constants": {"about": "log₁₀ of rates in s⁻¹ over one saddle at one site, by harmonic transition-state theory. Each takes its method's energies, and r²SCAN+rVV10's quantum vibrations of the atoms that the zero-point terms cover, with those under 50 cm⁻¹ raised to that. The spread is that of the methods with dispersion. It isn't the whole error, since tunnelling, other paths, anharmonic motion and the other atoms' entropy are left out. None is given where a barrier is too low for the theory, or from a molecule that the method binds by under 3kT. They haven't been checked against measurements, and aren't rates of growth or etching.", "tables": [{"of": "From the gas over the saddle. It's for a free site and an ideal gas at 1 Torr, and holds while adsorbed molecules mostly desorb again. None is given where they would mostly fill the site. The products lie above this saddle, so the whole step can be far slower.", "rates": [{"celsius": 250, "log10_per_second": {"r²SCAN+rVV10": null, "HSE06-D3(BJ)": null, "rev-vdW-DF2": 1.7, "RPBE": -6.2, "ωB97M-V": null}}, {"celsius": 350, "log10_per_second": {"r²SCAN+rVV10": 3.7, "HSE06-D3(BJ)": 3.6, "rev-vdW-DF2": 1.5, "RPBE": -5.2, "ωB97M-V": 3.5}, "spread_in_decades": 2.2}]}, {"of": "From the adsorbed complex over the saddle. The molecule can desorb instead, so this doesn't rank gases by how readily they react. The products lie above this saddle, so the whole step can be far slower.", "rates": [{"celsius": 150, "log10_per_second": {"r²SCAN+rVV10": 0.0, "HSE06-D3(BJ)": -0.5, "rev-vdW-DF2": 0.8, "RPBE": 0.7, "ωB97M-V": 0.2}, "spread_in_decades": 1.3}, {"celsius": 250, "log10_per_second": {"r²SCAN+rVV10": 2.4, "HSE06-D3(BJ)": 2.0, "rev-vdW-DF2": 3.0, "RPBE": 3.0, "ωB97M-V": 2.6}, "spread_in_decades": 1.0}, {"celsius": 350, "log10_per_second": {"r²SCAN+rVV10": 4.1, "HSE06-D3(BJ)": 3.7, "rev-vdW-DF2": 4.6, "RPBE": 4.6, "ωB97M-V": 4.2}, "spread_in_decades": 0.9}]}]}, "notes": ["The potential also found a route to the products apart with no saddle, whose top it puts at +0.6 eV, so the gas may be able to leave without crossing this one.", "The bond Ga104–F101 is already made at the path's start, so the reagent is chemically bound there, and any barrier to that bond's forming is unknown."], "states": {"about": "All of these are r²SCAN+rVV10's, unless a key names another method. An atom's number is its place in the cell, and a bonded neighbour is any atom within about 1.3 times the sum of the covalent radii, which at a saddle can be a mere contact. Energies count from the surface before the step, with any arriving gas far away. An imaginary wavenumber is from DFT's curvature along a direction that the optimiser's model gave, so its size is a lower limit. A slab's gap and edges are those of the whole thin slab at its k-points, surface states and underside included, so they aren't the material's own. Where a molecule has no bound empty level, its LUMO is a state of its box. The dipole is the whole cell's, and is positive where its positive end is on top.", "in_order": [{"state": "the surface before the step", "is": "a minimum", "lengths_Å": {"F101–Al84": 1.64}, "bonded_neighbours_Å": {"Al84": "F101 1.64, F100 1.75, O86 1.78, O87 1.80", "F101": "Al84 1.64"}, "bader_charges_e": {"Al84": 2.6, "F101": -0.87}, "gap_eV": {"r²SCAN+rVV10": 4.63, "HSE06-D3(BJ)": 5.66}, "band_edges_from_the_vacuum_eV": {"r²SCAN+rVV10": {"highest_filled": -8.27, "lowest_empty": -3.63}, "HSE06-D3(BJ)": {"highest_filled": -9.13, "lowest_empty": -3.47}}, "dipole_e_Å": -1.2}, {"state": "the arriving gas", "is": "a molecule of GaCl₃", "lengths_Å": {"Ga104–Cl105": 2.1}, "bonded_neighbours_Å": {"Ga104": "Cl107 2.10, Cl106 2.10, Cl105 2.10", "Cl105": "Ga104 2.10"}, "bader_charges_e": {"Ga104": 1.61, "Cl105": -0.54}, "homo_lumo_gap_eV": {"r²SCAN+rVV10": 5.66, "HSE06-D3(BJ)": 6.6}}, {"state": "the adsorbed complex", "is": "a minimum off the path, the lowest that was found with the gas whole, which may lie at another site", "energy_eV": -1.55, "lengths_Å": {"Ga104–Cl105": 2.27, "Ga104–F101": 1.96, "Cl105–Al89": 2.4}, "bonded_neighbours_Å": {"Al89": "O90 1.84, O81 1.86, O78 1.87, O56 2.05, F71 1.89, Cl105 2.40", "F101": "Al84 1.76, Ga104 1.96", "Ga104": "F101 1.96, Cl107 2.11, Cl106 2.11, Cl105 2.27", "Cl105": "Ga104 2.27, Al89 2.40"}, "bader_charges_e": {"Al89": 2.6, "F101": -0.85, "Ga104": 1.75, "Cl105": -0.66, "sum over the atoms from the gas": -0.01}, "gap_eV": {"r²SCAN+rVV10": 4.62, "HSE06-D3(BJ)": 5.5}, "dipole_e_Å": -1.38, "other_bonds_since_the_reactants": "O70–Al84 and Al89–Cl105 formed, and O70–Al88 parted"}, {"state": "the path's start", "is": "a minimum", "energy_eV": -1.11, "lengths_Å": {"Cl105–Al84": 2.35, "Ga104–F101": 1.9, "Ga104–Cl105": 2.27, "F101–Al84": 1.82}, "other_bonds_since_the_reactants": "Al75–F100 formed, and Al63–F100 parted"}, {"state": "the saddle", "is": "a saddle", "energy_eV": -0.5, "lengths_Å": {"Cl105–Al84": 2.15, "Ga104–F101": 1.8, "Ga104–Cl105": 3.38, "F101–Al84": 1.91}, "angles_deg": {"Ga104–Cl105–Al84": 75, "F101–Al84–Cl105": 87, "Cl105–Ga104–F101": 55, "Al84–F101–Ga104": 142}, "imaginary_wavenumber_per_cm": 51, "bonded_neighbours_Å": {"Al84": "F100 1.81, F101 1.91, O86 1.82, O87 1.84, Cl105 2.15", "F101": "Ga104 1.80, Al84 1.91", "Ga104": "F101 1.80, F71 2.14, Cl107 2.07, Cl106 2.13", "Cl105": "Al84 2.15"}, "bader_charges_e": {"Al84": 2.58, "F101": -0.81, "Ga104": 1.82, "Cl105": -0.81}, "gap_eV": {"r²SCAN+rVV10": 4.47, "HSE06-D3(BJ)": 5.47}, "dipole_e_Å": -1.1, "other_bonds_since_the_reactants": "F71–Ga104, Al75–F100 and Al89–Cl106 formed, and Al63–F100 parted"}, {"state": "the path's end", "is": "a minimum", "energy_eV": -0.5, "lengths_Å": {"Cl105–Al84": 2.13, "Ga104–F101": 1.8, "Ga104–Cl105": 3.81, "F101–Al84": 1.93}, "bonded_neighbours_Å": {"Al84": "F100 1.81, F101 1.93, O86 1.83, O87 1.84, Cl105 2.13", "F101": "Ga104 1.80, Al84 1.93", "Ga104": "F101 1.80, F71 2.04, Cl107 2.07, Cl106 2.14", "Cl105": "Al84 2.13"}, "bader_charges_e": {"Al84": 2.58, "F101": -0.81, "Ga104": 1.84, "Cl105": -0.82}, "gap_eV": {"r²SCAN+rVV10": 4.24, "HSE06-D3(BJ)": 5.15}, "dipole_e_Å": -1.14, "other_bonds_since_the_reactants": "F71–Ga104, Al75–F100 and Al89–Cl106 formed, and Al63–F100 parted"}, {"state": "the surface after the step", "is": "a minimum", "lengths_Å": {"Cl105–Al84": 2.08}, "bonded_neighbours_Å": {"Al84": "F100 1.75, O86 1.78, O87 1.80, Cl105 2.08", "Cl105": "Al84 2.08"}, "bader_charges_e": {"Al84": 2.56, "Cl105": -0.82}, "gap_eV": {"r²SCAN+rVV10": 4.64, "HSE06-D3(BJ)": 5.67}, "band_edges_from_the_vacuum_eV": {"r²SCAN+rVV10": {"highest_filled": -8.23, "lowest_empty": -3.59}, "HSE06-D3(BJ)": {"highest_filled": -9.08, "lowest_empty": -3.42}}, "dipole_e_Å": -1.18}, {"state": "the leaving gas", "is": "a molecule of GaCl₂F", "lengths_Å": {"Ga104–F101": 1.73}, "bonded_neighbours_Å": {"F101": "Ga104 1.73", "Ga104": "F101 1.73, Cl106 2.09, Cl107 2.09"}, "bader_charges_e": {"F101": -0.7, "Ga104": 1.76}, "homo_lumo_gap_eV": {"r²SCAN+rVV10": 5.87, "HSE06-D3(BJ)": 6.82}}]}, "structures": {"about": "Positions in Å of the reacting groups and the atoms that hold them, with the vacuum along +z. The minima and saddles are r²SCAN+rVV10's. The slab is periodic in its plane, so two bonded atoms may be printed a cell apart.", "the path's start": "F71 9.16 -3.99 15.80; Al84 7.70 0.08 16.01; O86 7.52 1.85 15.72; O87 6.56 -0.64 14.80; Al89 7.79 -4.95 15.12; F100 9.43 0.49 15.87; F101 8.25 -1.55 16.62; Ga104 7.52 -1.97 18.31; Cl105 6.52 0.05 18.03; Cl106 6.34 -3.71 18.01; Cl107 9.02 -1.92 19.78", "the saddle": "F71 9.23 -3.98 15.86; Al84 7.62 0.09 16.15; O86 7.48 1.86 15.71; O87 6.58 -0.64 14.82; Al89 7.74 -5.00 15.18; F100 9.37 0.50 15.99; F101 8.28 -1.68 16.36; Ga104 8.62 -2.92 17.62; Cl105 6.87 -0.08 18.15; Cl106 7.12 -4.42 17.77; Cl107 10.28 -2.58 18.81", "the path's end": "F71 9.26 -3.96 15.86; Al84 7.56 0.11 16.18; O86 7.48 1.87 15.67; O87 6.57 -0.65 14.82; Al89 7.74 -5.01 15.18; F100 9.32 0.48 16.07; F101 8.17 -1.69 16.51; Ga104 8.72 -3.03 17.58; Cl105 6.65 0.13 18.11; Cl106 7.20 -4.53 17.75; Cl107 10.37 -2.65 18.77"}, "notes_on_the_results": {"doubts": ["The path's start lies 0.44 eV above the adsorbed complex. No path up to it was converged, so a higher saddle may lie there.", "DFT also converged a saddle 0.29 eV lower, on a proposed path that it didn't follow. That may belong to only a part of the step or lead to a poorer product, or the barrier may be that much lower."]}, "run_times": ["search for a molecule's low forms with the learned potential OrbMol-v2, 2 runs (4 atoms): 10 to 20 s each on 8 vCPUs (AMD EPYC, Intel Xeon).", "search for the step's paths with the learned potential PET-MAD and D3(BJ) (107 atoms): 7,356 s on 16 vCPUs (AMD EPYC).", "r²SCAN+rVV10 relaxation, with the learned potential PET-MAD choosing the steps, 9 runs (103 to 107 atoms): 36 to 98 s each on 16 vCPUs (AMD EPYC, Intel Xeon).", "r²SCAN+rVV10 single point, with a search for lower electronic states, 12 runs (103 to 107 atoms): 40 to 92 s each on 16 vCPUs (AMD EPYC, Intel Xeon, Intel Xeon 6975P-C).", "r²SCAN+rVV10 relaxation of a molecule in the DFT code, with the learned potential PET-MAD choosing the steps, 3 runs (4 atoms): 35 to 71 s each on 8 vCPUs (AMD EPYC, Intel Xeon).", "r²SCAN+rVV10 single point of a molecule in the DFT code, with a search for lower electronic states, 5 runs (4 atoms): 28 to 58 s each on 8 vCPUs (AMD EPYC, Intel Xeon).", "r²SCAN+rVV10 search for saddles and their ends in the DFT code, with the learned potential PET-MAD choosing the steps (107 atoms): 980 s on 16 vCPUs (Intel Xeon).", "rev-vdW-DF2 single point of a molecule in the DFT code, with a search for lower electronic states, 4 runs (4 atoms): 19 to 50 s each on 8 vCPUs (AMD EPYC, Intel Xeon).", "RPBE single point of a molecule in the DFT code, with a search for lower electronic states, 4 runs (4 atoms): 12 to 32 s each on 8 vCPUs (AMD EPYC, Intel Xeon).", "HSE06-D3(BJ) single point of a molecule in the DFT code, with a search for lower electronic states, 4 runs (4 atoms): 27 to 67 s each on 8 vCPUs (AMD EPYC, Intel Xeon).", "ωB97M-V single point of a molecule in the DFT code, with a search for lower electronic states, 4 runs (4 atoms): 53 to 129 s each on 8 vCPUs (AMD EPYC, Intel Xeon).", "rev-vdW-DF2 single point, with a search for lower electronic states, 3 runs (103 atoms): 38 to 57 s each on 16 vCPUs (AMD EPYC).", "RPBE single point, with a search for lower electronic states, 3 runs (103 atoms): 21 to 41 s each on 16 vCPUs (AMD EPYC, Intel Xeon).", "HSE06-D3(BJ) single point, with a search for lower electronic states, 3 runs (103 atoms): 11 to 14 s each on one H200.", "ωB97M-V single point, with a search for lower electronic states, 3 runs (103 atoms): 21 to 22 s each on one H200.", "rev-vdW-DF2 single points on 4 structures in the DFT code, with a search for lower electronic states (107 atoms): 277 s on 16 vCPUs (AMD EPYC).", "RPBE single points on 4 structures in the DFT code, with a search for lower electronic states (107 atoms): 145 s on 16 vCPUs (AMD EPYC 9755).", "HSE06-D3(BJ) single points on 4 structures in the DFT code, with a search for lower electronic states (107 atoms): 53 s on one H100.", "ωB97M-V single points on 4 structures in the DFT code, with a search for lower electronic states (107 atoms): 2,367 s on 16 vCPUs (Intel Xeon 6975P-C).", "r²SCAN+rVV10 force constants by finite differences in the DFT code, 5 runs (103 to 107 atoms): 274 to 739 s each on 16 vCPUs (AMD EPYC, AMD EPYC 9755, Intel Xeon).", "r²SCAN+rVV10 force constants by finite differences in the DFT code, 2 runs (4 atoms): 115 to 161 s each on 8 vCPUs (AMD EPYC, Intel Xeon).", "search for bound states with the learned potential PET-MAD and D3(BJ) (107 atoms): 222 s on 16 vCPUs (Intel Xeon).", "search for low forms with the learned potential PET-MAD and D3(BJ) (103 atoms): 1,075 s on 16 vCPUs (AMD EPYC).", "r²SCAN+rVV10 relaxation of a molecule in the DFT code, with the learned potential OrbMol-v2 choosing the steps, 2 runs (4 atoms): 14 to 19 s each on 16 vCPUs (AMD EPYC)."]}